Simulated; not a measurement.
{"formula": "InRh5S8", "space_group": "F-43m", "property": "phonon spectrum", "method": {"name": "harmonic phonons by finite displacements in r²SCAN", "program": "Our DFT code for the forces and phonopy 4.13 for the interpolation, with our own scripts for the force constants and sums", "known_error": "In our tests of r²SCAN, 11 of 136 crystals with a measured structure had an imaginary mode, and in 7 crystals whose lowest mode was at 20i to 73i cm⁻¹, VASP's lay within 9 cm⁻¹ of it."}, "notes": ["Its magnetic state has less symmetry than its space group, as has any distortion that comes with it, which can split modes, and where it makes two kinds of one named point, the softer is listed.", "The electrons are smeared by 0.15 eV, which weakens any anomaly that comes from the Fermi surface.", "The zone's boundary is listed only where a wave doubles the cell.", "r²SCAN can invent an imaginary mode in a magnetic metal: in our test it gave a stable ferromagnet (hcp Co) a large one, in two programs.", "The k-points can move a metal's low modes far: in our tests a denser mesh raised one by half in one metal, and made a large imaginary one real in another.", "The spectrum is that of this magnetic state, and weak moments that the real metal lacks could hide an instability.", "Wavevectors q are in the reciprocal axes of the conventional cell.", "The remaining notes are on the crystal's structure and ground state.", "r²SCAN can give a metal moments that are too large, or that the real one lacks, and can choose the wrong order."], "caution": "Some of these results are doubtful; see the notes after them.", "structure": {"cell": {"a": 10.049}, "sites": [["In", "4a", 0, 0, 0], ["Rh", "4c", 0.25, 0.25, 0.25], ["Rh", "16e", 0.6226, 0.6226, 0.6226], ["S", "16e", 0.3865, 0.3865, 0.3865], ["S", "16e", 0.8586, 0.8586, 0.8586]], "relaxed_in": "r²SCAN", "starting_structure": "a calculated one from the Alexandria database"}, "values": {"has_imaginary_modes": null, "highest_frequency_cm-1": 411, "optical_frequencies_at_gamma_cm-1": [99, 101, 104, 117, 118, 130, 132, 134, 135, 194, 195, 195, 197, 202, 239, 254, 263, 265, 265, 279, 286, 293, 297, 303, 306, 308, 312, 312, 324, 329, 335, 336, 336, 343, 348, 372, 373, 377, 403], "frequencies_at_zone_boundary_cm-1": {"L": [37, 64, 84, 87, 107, 112, 116, 116, 123, 138, 153, 156, 165, 168, 168, 194, 194, 228, 254, 271, 273, 274, 278, 282, 287, 290, 298, 307, 313, 316, 317, 322, 324, 329, 330, 335, 343, 348, 367, 375, 375, 409], "X": [74, 76, 78, 102, 104, 109, 114, 118, 142, 143, 144, 146, 152, 164, 166, 167, 203, 213, 244, 272, 276, 276, 279, 287, 290, 292, 294, 307, 313, 314, 322, 324, 325, 327, 328, 338, 345, 346, 366, 371, 376, 409]}, "dispersion_cm-1": {"(ζ, 0, 0)": {"ζ = 0": [0, 0, 0, 99, 101, 104, 117, 118, 130, 132, 134, 135, 194, 195, 195, 197, 202, 239, 254, 263, 265, 265, 279, 286, 293, 297, 303, 306, 308, 312, 312, 324, 329, 335, 336, 336, 343, 348, 372, 373, 377, 403], "ζ = 1/2*": [39, 43, 76, 99, 101, 106, 112, 117, 128, 133, 137, 142, 180, 183, 186, 189, 199, 237, 250, 268, 269, 272, 280, 285, 291, 293, 299, 304, 307, 312, 316, 318, 330, 331, 333, 336, 341, 346, 370, 374, 374, 408], "ζ = 1": [74, 77, 86, 88, 108, 109, 117, 120, 143, 145, 146, 157, 158, 165, 165, 167, 204, 214, 257, 273, 276, 278, 283, 285, 285, 287, 294, 302, 306, 314, 317, 319, 324, 326, 333, 335, 336, 350, 366, 372, 375, 411]}, "(ζ, ζ, 0)": {"ζ = 0": [0, 0, 0, 99, 101, 104, 117, 118, 130, 132, 134, 135, 194, 195, 195, 197, 202, 239, 254, 263, 265, 265, 279, 286, 293, 297, 303, 306, 308, 312, 312, 324, 329, 335, 336, 336, 343, 348, 372, 373, 377, 403], "ζ = 1/2*": [53, 62, 87, 95, 105, 112, 113, 120, 126, 133, 138, 152, 159, 180, 185, 190, 191, 226, 251, 268, 272, 277, 278, 284, 289, 295, 297, 306, 310, 314, 315, 321, 327, 328, 330, 338, 342, 348, 368, 372, 375, 409], "ζ = 1": [74, 77, 86, 88, 108, 109, 117, 120, 143, 145, 146, 157, 158, 165, 165, 167, 204, 214, 257, 273, 276, 278, 283, 285, 285, 287, 294, 302, 306, 314, 317, 319, 324, 326, 333, 335, 336, 350, 366, 372, 375, 411]}, "(ζ, ζ, ζ)": {"ζ = 0": [0, 0, 0, 99, 101, 104, 117, 118, 130, 132, 134, 135, 194, 195, 195, 197, 202, 239, 254, 263, 265, 265, 279, 286, 293, 297, 303, 306, 308, 312, 312, 324, 329, 335, 336, 336, 343, 348, 372, 373, 377, 403], "ζ = 1/4*": [22, 33, 70, 96, 99, 110, 114, 116, 130, 132, 138, 140, 182, 182, 187, 196, 199, 242, 244, 265, 268, 273, 278, 285, 294, 296, 303, 307, 307, 311, 314, 323, 329, 331, 332, 340, 342, 344, 368, 373, 377, 407], "ζ = 1/2": [47, 55, 85, 86, 112, 112, 115, 121, 126, 129, 153, 155, 162, 167, 168, 197, 197, 229, 250, 266, 272, 276, 281, 284, 292, 298, 299, 306, 311, 316, 318, 322, 324, 327, 329, 333, 343, 346, 364, 374, 376, 410]}}, "density_of_states": {"bin_width_cm-1": 25, "percent_of_modes": [0, 1, 3, 5, 10, 8, 5, 8, 2, 2, 7, 14, 13, 14, 6, 1, 2], "percent_imaginary": "<0.1"}, "mean_frequency_cm-1": null, "zero_point_energy_meV_per_atom": null, "vibrational_entropy_J_per_K_mol_atoms": null, "isochoric_heat_capacity_J_per_K_mol_atoms": null}, "ground_state": {"method": "r²SCAN", "program": "our DFT code", "energy_above_hull_meV_per_atom": 57, "magnetic_order": "ferromagnetic"}, "notes_on_the_results": {"notes": ["The force constants are from frozen waves at 5 distinct wavevectors, on a superlattice that is at least 14 Å across. One more wave was calculated, where the interpolation was imaginary.", "It isn't settled whether any mode is imaginary. The lowest calculated mode is 8i cm⁻¹ at q = (1/4, 1/4, 0). That mode's stiffness is within the calculation's noise of zero. It has 53% of its kinetic energy on Rh, 32% on S and 15% on In, and moves the atoms mostly across the wavevector.", "The sums over the modes don't count as values, since they need every mode to be real, which is in doubt. With every imaginary mode taken as a real one of the same size, the sums over the zone give a mean frequency of 239 cm⁻¹, a zero-point energy of 44.4 meV per atom, and at 298 K an entropy of 26.0 and a heat capacity of 22.0 J/(K·mol of atoms). The lowest gap in the spectrum runs from 257 to 263 cm⁻¹.", "It's calculated as a metal, without LO–TO splitting, so if the real crystal has a gap, the top of each band of modes may be too low.", "The forces are those of its calculated ferromagnetic order at 0 K.", "The dispersion's lines are in the reciprocal axes of the conventional cell, and run from Γ up to the wave that doubles the primitive cell. A point with * is interpolated, which is least sure for the lowest branches, and can make a real mode imaginary. The moments make some equivalent directions unlike. Each line is only one of those, and its indices don't say which. Here the interpolation may well make the lowest modes too soft.", "The remaining notes are on the crystal's structure and ground state.", "A distortion to a lower symmetry strains the crystal by up to 1.9% and shifts atoms by up to 0.08 Å, which is averaged out in the structure that is given.", "The ground state's bands, in r²SCAN, touch or overlap only slightly, and that functional can close a real gap.", "The ground state leaves out spin–orbit coupling, which is strong on Rh, and can change or remove the moments, and with them the order and any gap."]}, "run_times": {"this_property": ["Our DFT code, r²SCAN single point, 128 runs (spin-polarised): from 26 s (14 atoms, 6×6×6 k-mesh) to 15 min (112 atoms, 24 k-points) on 16 vCPUs, summing to 5.9 h.", "phonopy, phonon spectrum and thermal properties from given force constants (14 atoms): 2 s on 4 vCPUs (AMD EPYC).", "phonopy, phonon density of states from given force constants (14 atoms): 2 s on 4 vCPUs (AMD EPYC).", "phonopy, phonon dispersion from given force constants (14 atoms): 2 s on 4 vCPUs (AMD EPYC).", "Together these used 95 vCPU-hours."]}}